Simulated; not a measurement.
{"formula": "Y2Br2F", "space_group": "C2/m", "property": "effective masses", "method": {"name": "r²SCAN+rVV10 without spin–orbit coupling or phonons, as the bare bands' conductivity masses, averaged over each edge's carriers at 300 K", "program": "The DFT code and BoltzTraP2 26.3.1", "known_error": "In our tests against HSE06 with spin–orbit coupling, r²SCAN's mean masses were 8% off for the electrons of 12 semiconductors and 13% off for the holes of nine, which were mostly too light."}, "notes": ["A carrier's mass is the harmonic mean over directions.", "The distance to the next band is the least at one k-point, among the states within 0.1 eV of the edge.", "Coordinates of k are in the reciprocal axes of the conventional cell."], "caution": "Some of these results are doubtful; see the notes after them.", "values": {"electron_mass_mₑ": 1.7, "electron_masses_by_direction_mₑ": {"along b": 1.0, "along c": 1.4, "normal to the bc plane": 12}, "electron_density_of_states_mass_mₑ": 4.6, "effective_density_of_conduction_states_at_300_K_per_cm3": 2.5e+20, "conduction_bottom_at": "near k = (0.63, 0.43, 0.03)", "distance_to_the_next_conduction_band_eV": 0.01, "hole_mass_mₑ": 2.7, "hole_masses_by_direction_mₑ": {"along b": 1.5, "along a": 2.8, "normal to the ab plane": 12}, "hole_density_of_states_mass_mₑ": 4.3, "effective_density_of_valence_states_at_300_K_per_cm3": 2.2e+20, "valence_top_at": "near k = (0, 0.21, 0.5)", "distance_to_the_next_valence_band_eV": 0.39}, "structure": {"cell": {"a": 14.974, "b": 3.794, "c": 11.469, "beta": 127}, "sites": [["Y", "4i", 0.0916, 0, 0.4647], ["Y", "4i", 0.3553, 0, 0.2219], ["Br", "4i", 0.1241, 0, 0.9615], ["Br", "4i", 0.2277, 0, 0.3395], ["F", "4i", 0.4612, 0, 0.6765]], "relaxed_in": "r²SCAN+rVV10", "starting_structure": "a calculated one from the Open Quantum Materials Database"}, "ground_state": {"method": "r²SCAN+rVV10", "program": "dft", "energy_above_hull_meV_per_atom": 35, "magnetic_order": "none"}, "notes_on_the_results": {"notes": ["HSE06 puts the conduction bottom at zone-boundary point k = (1, 0, 0), so the electrons' masses may differ from these.", "The remaining notes are on the crystal's structure and ground state.", "At its size, the gap in r²SCAN+rVV10 is typically 20 to 40% too narrow, by our tests, and can be under half the real one."]}, "run_times": {"this_property": ["r²SCAN+rVV10 single point with band energies, 6 runs (10 atoms, 108 k-points): from 8 s (bands at 67 k-points) to 18 s (bands at 285 k-points) on 16 vCPUs (Intel Xeon), summing to 81 s.", "r²SCAN+rVV10 single point with band energies (10 atoms, 108 k-points, bands at 2 k-points): 16 s on 4 vCPUs (Intel Xeon).", "BoltzTraP2, band interpolation and Boltzmann transport (10 atoms, 4 bands, 654 irreducible k-points): 29 s on 4 vCPUs (AMD EPYC).", "Together these used 25 vCPU-minutes."]}}